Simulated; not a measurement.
{"formula": "NiIr4ZnGa2", "space_group": "P4/mmm", "property": "Mössbauer parameters", "of": {"nucleus": "193Ir"}, "method": {"name": "r²SCAN", "program": "dft", "known_error": "These runs use the DFT code's usual PAW data, as the ground state did."}, "notes": ["The hyperfine field rests on the calculated magnetic order, leaves out its orbital and dipolar parts, which can be as large, and isn't given as a value. It has hardly been tested at this nucleus, and may be several times off.", "Spin–orbit coupling is left out, which can move the gradients at and beside Ir. In our tests it moved some heavy elements' by next to nothing, and Bi's in Bi₂Se₃ by over half.", "The gradients are those of the magnetic state, whose order, uneven filling of the orbitals or slight distortion can give a site a gradient or an asymmetry that the structure's symmetry forbids.", "The remaining notes are on the crystal's structure and ground state.", "r²SCAN can give a metal moments that are too large, or that the real one lacks, and can choose the wrong order."], "values": {"sites": {"Ir": {"isomer_shift_mm_per_s": -1.03, "quadrupole_splitting_mm_per_s": 0.29, "Vzz_1e21_V_per_m2": 1.89, "asymmetry": 0.21, "Vzz_axis": "at right angles to c", "contact_hyperfine_field_T": null}}}, "structure": {"cell": {"a": 4.238, "c": 5.974}, "sites": [["Ni", "1a", 0, 0, 0], ["Ir", "4i", 0, 0.5, 0.2454], ["Zn", "1d", 0.5, 0.5, 0.5], ["Ga", "1b", 0, 0, 0.5], ["Ga", "1c", 0.5, 0.5, 0]], "relaxed_in": "r²SCAN", "starting_structure": "a calculated one from the Open Quantum Materials Database"}, "ground_state": {"method": "r²SCAN", "program": "dft", "energy_above_hull_meV_per_atom": 19, "magnetic_order": "ferromagnetic"}, "notes_on_the_results": {"notes": ["The parameters are for atoms at rest. Velocities are for the γ ray of 73 keV. The splitting has the sign of eQVzz, for the ground level's tabulated quadrupole moment Q of +751 mb (Stone, IAEA, INDC(NDS)-0833, 2021).", "At Ir the calculation gives a contact hyperfine field of −27.3 T, counted as positive along the crystal's net spin moment.", "By Löwdin's projections in the DFT code, Ir's d orbitals hold 8.20 electrons, and dxy + dx²−y² − (dxz + dyz)/2 − dz² is +0.08, with z along the axis of Vzz. These counts move charge from anions to cations, so they compare only between sites with like neighbours, and to about 0.03 electron. A positive imbalance makes Vzz more positive, but uneven p orbitals, which aren't counted, often outweigh it.", "The isomer shift is against Ir metal, from the density at the nucleus by a straight line that is fitted to the measured shifts of 7 sites. So few sites make the known error itself unsure, and five of them are complex ions, which we calculated in salts of our own choice."]}, "run_times": {"this_property": ["r²SCAN single point with electric field gradients (8 atoms, 3,528 k-points, spin-polarised): 2.4 min on 16 vCPUs (Intel Xeon).", "r²SCAN single point with electric field gradients on a coarser k-mesh as a check (8 atoms, 1,694 k-points, spin-polarised): 94 s on 4 vCPUs (Intel Xeon).", "r²SCAN single point (8 atoms, 864 k-points, spin-polarised): 85 s on 4 vCPUs (AMD EPYC).", "Together these used 50 vCPU-minutes."]}}